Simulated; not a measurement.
{"formula": "Cu3NbTe4", "space_group": "P-43m", "property": "point defect", "of": {"defect": "interstitial Nb"}, "method": {"name": "r²SCAN+rVV10 supercell at one k-point, searched from several starting structures in PBEsol, corrected for its size, and set against HSE06's band edges", "program": "VASP 6.6.1, with our DFT code for the band edges and the permittivity, and pydefect 0.10.1 for the correction", "known_error": "This sort of defect wasn't checked systematically, but donors' levels deeper than 0.1 eV were 0.4 eV from measured ones on average, and anion vacancies' 0.6 eV; formation energies were 0.5 eV off for Schottky and Frenkel pairs, nearly all in halides, and a like calculation of neutral oxygen vacancies was 0.8 eV off."}, "notes": ["Charges from +3 to −1 were calculated, in a supercell of 48 atoms whose images lie 10.2 Å apart. There, at one mean-value k-point, away from Γ, VASP relaxed 15 defect structures with PBEsol, and then, with r²SCAN+rVV10, the best at each charge that the defect held. A relaxation stops, often at its first step in the second functional, once it is predicted to gain under 4 meV more in the first or 8 meV in the second, and that gain is counted. One that runs out of steps may have up to 50 meV left. The size correction (after Kumagai and Oba) uses a static permittivity of 9.8.", "Where Nb has a partly filled d or f shell, its levels are less sure, since r²SCAN misplaces such a shell.", "The remaining notes are on the crystal's structure and ground state.", "r²SCAN+rVV10 puts Cu's and Ag's filled d levels too high, so such a compound's gap is typically 0.6 to 1.1 eV too narrow, and can close."], "caution": "Some of these results are doubtful; see the notes after them.", "values": {"host_band_gap_eV": 1.52, "stable_charges": [2, 1, 0, -1], "transition_levels": [{"charges": "+2/+1", "above_valence_band_eV": 0.35, "below_conduction_band_eV": 1.17}, {"charges": "+1/0", "above_valence_band_eV": 1.03, "below_conduction_band_eV": 0.49}, {"charges": "0/-1", "above_valence_band_eV": 1.33, "below_conduction_band_eV": 0.19}], "formation_energy_with_fermi_level_at_valence_band_top_eV": {"+3": 1.02, "+2": 1.0, "+1": 1.35, "0": 2.38, "-1": 3.71}, "formation_energy_with_fermi_level_in_mid_gap_eV": 2.11, "growth_for_these_energies": {"favours_the_defect": "most", "chemical_potentials_from_elements_at_0_K_eV": {"Nb": -0.65}, "in_equilibrium_with": ["elemental Cu", "solid NbTe₂ from the Materials Project"]}, "opposite_growth": {"chemical_potentials_from_elements_at_0_K_eV": {"Nb": -2.21}, "in_equilibrium_with": ["elemental Te", "solid CuTe from the Materials Project"], "adds_to_formation_energy_eV": 1.56}, "unpaired_electrons": {"+2": 1, "+1": 2, "0": 1, "-1": 0}, "capture_of_a_carrier": {"charge_before": 0, "captures": "hole", "zero_phonon_line_eV": 1.03, "relaxation_energy_eV": 0.04, "mean_phonon_energy_meV": null, "huang_rhys_factor": null, "classical_barrier_to_nonradiative_capture_eV": null, "emission_peak_if_radiative_eV": 0.99, "emission_width_at_300_K_eV": 0.11}}, "structure": {"cell": {"a": 5.906}, "sites": [["Cu", "3c", 0, 0.5, 0.5], ["Nb", "1b", 0.5, 0.5, 0.5], ["Te", "4e", 0.2408, 0.2408, 0.2408]], "relaxed_in": "r²SCAN+rVV10", "starting_structure": "a calculated one from the Materials Project"}, "ground_state": {"method": "r²SCAN+rVV10", "program": "our DFT code", "energy_above_hull_meV_per_atom": 0, "magnetic_order": "none"}, "notes_on_the_results": {"notes": ["Aligned by the mean electrostatic potential, HSE06's valence-band top lies 0.34 eV below r²SCAN+rVV10's, and its conduction-band bottom 0.11 eV above r²SCAN+rVV10's, whose gap is 1.07 eV with the supercell's settings. These values leave out spin–orbit coupling, which narrows the ground state's gap by 0.08 eV. Unless it is said below, a deep level stays put while those edges move, so its depth changes by that edge's shift.", "At a charge of +2, with one unpaired electron and 59% of the atoms' spin on one Nb, it has 3 Cu at 2.68 Å, 1 Nb at 2.74 Å and 6 Te at 2.93 to 3.02 Å. At a charge of +1, with two unpaired electrons and 57% of the atoms' spin on one Nb, it has 3 Cu at 2.70 Å, 1 Nb at 2.72 Å and 6 Te at 2.91 to 3.04 Å. At a charge of 0, with one unpaired electron and 59% of the atoms' spin on one Nb, it has 1 Nb at 2.68 Å, 3 Cu at 2.71 Å and 6 Te at 2.88 to 3.06 Å. At a charge of −1, it has 1 Nb at 2.62 Å, 3 Cu at 2.72 Å and 6 Te at 2.88 to 3.05 Å.", "From its element at 0 K, whatever else that would form, it costs 0.65 eV less.", "At a charge of 0 the defect can capture a hole from the valence-band top, which frees 1.03 eV. The atoms then move, by 1.3 amu^½ Å in mass-weighted distance, and give 0.04 eV to phonons, so the emission peaks at 0.99 eV. They relax too little within the cell for the phonons' energy to be told from noise, but by a classical estimate the band is 0.11 eV wide at half its height at 300 K. As it came, that energy is 19 meV, for a Huang–Rhys factor of 2.0, which is only for information. The two states' parabolas cross 6.3 eV up, which is the classical barrier to capture without light. Any error in HSE06's gap passes into these energies. This isn't the light of a transition within Nb's own d or f shells, which wasn't calculated. With so little relaxation the barrier can't be told from noise either. In our tests in GaN, this method's emission peaks were 0.15 to 0.9 eV too low.", "The size correction reaches 1.7 eV, so the energy at a charge of +3 is less sure. Each charge's spin was chosen at a k-point that splits degenerate levels, and in PBEsol unless another came close there, so a higher one may be the true one. Only its likeliest places were calculated, so a lower one may have been missed. Only the nearest neighbours are listed, so longer bonds may be left out."]}, "run_times": {"this_property": ["Our DFT code, r²SCAN single point, 2 runs (8 atoms): 13 s (256 k-points) and 15 s (54 k-points) on 4 vCPUs.", "Our DFT code, r²SCAN single point with band energies, 3 runs (8 atoms): from 7 s (54 k-points, bands at 19 k-points) to 11 s (5×5×5 k-mesh, bands at 4 k-points) on 4 vCPUs (Intel Xeon), summing to 26 s.", "Our DFT code, HSE06 single point with band energies (8 atoms, 5×5×5 k-mesh, bands at 5 k-points): 77 s on 16 vCPUs (AMD EPYC).", "Our DFT code, r²SCAN DFPT Γ-point phonons, permittivity and Born charges with their ground state (8 atoms, 5×5×5 k-mesh, further k-points of its own for the field's response): 90 s on 16 vCPUs (AMD EPYC).", "pydefect, finite-size charge corrections, 22 runs: 2 to 4 s each on 4 vCPUs, summing to 58 s.", "Its runs, timed or not, include those on the perfect crystal, and any on an element, but not those behind its hull of competing phases."]}}